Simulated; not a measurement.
{"formula": "NdTe2Se", "space_group": "Cmcm", "property": "one free layer's structure and bands, and the energy to peel it off the crystal", "method": {"name": "r²SCAN+rVV10", "program": "our DFT code", "known_error": "In our tests its exfoliation energies lay within the wide scatter of measurements for three crystals and 35% under the one measurement for a fourth, and of gapless layers only graphene has been compared, whose work function it put 0.3 eV too low."}, "notes": ["The layer's values leave out spin–orbit coupling.", "The shortest contact between the crystal's layers is Te–Te.", "The layer was relaxed with about 14 Å of vacuum between its images, keeping its symmetry, and wasn't tested for distortions or unstable vibrations. Its cell is converged to about 0.3% by its stress, with any steps made between relaxations in fixed cells.", "The space group and the ground state are the bulk crystal's, as are the sizes of the errors in the later notes, though their warnings about the method hold for the layer too.", "The remaining notes are on the crystal's structure and ground state.", "Nd is calculated as trivalent, with its 4f electrons held in the core, so their moment and levels are left out. Its PAW file is pslibrary's, regenerated with an added f projector that was set by agreement with VASP.", "The ground state's values with spin–orbit coupling are our DFT code's without it, plus the changes that VASP finds in r²SCAN, since our DFT code can't add it with our PAW files that hold 4f electrons in the core."], "caution": "The crystal's structure or ground state is in some doubt; see the notes after the results.", "structure": {"free_layer": {"layer_group_in_its_standard_setting": "pmmn", "cell": {"a": 4.223, "b": 4.333, "gamma": 90.0}, "columns": ["element", "x", "y", "height_Å"], "atoms": [["Nd", 0.75, 0.75, -1.835], ["Nd", 0.25, 0.25, 1.835], ["Te", 0.25, 0.75, -4.478], ["Te", 0.75, 0.25, -4.468], ["Te", 0.25, 0.75, 4.468], ["Te", 0.75, 0.25, 4.478], ["Se", 0.25, 0.25, -1.15], ["Se", 0.75, 0.75, 1.15]], "relaxed_in": "r²SCAN+rVV10"}, "bulk_crystal": {"cell": {"a": 4.235, "b": 25.397, "c": 4.321}, "sites": [["Nd", "4c", 0, 0.1777, 0.25], ["Te", "4c", 0, 0.5738, 0.25], ["Te", "4c", 0, 0.9261, 0.25], ["Se", "4c", 0, 0.2953, 0.25]], "relaxed_in": "r²SCAN+rVV10", "starting_structure": "a calculated one from the Materials Project"}}, "values": {"exfoliation_energy_meV_per_Å2": 23.9, "exfoliation_energy_meV_per_atom": 55, "layer_band_gap_eV": 0.0, "layer_states_at_fermi_level_per_eV_per_atom": 0.16, "layer_work_function_eV": 4.87, "layer_magnetic_order_without_4f_moments": "none", "layer_thickness_between_outermost_nuclei_Å": 8.96, "layer_strain_when_freed_percent": {"least": -0.3, "greatest": 0.3}, "layer_spacing_in_the_crystal_Å": 12.7, "shortest_contact_between_layers_Å": 4.31}, "ground_state": {"method": "r²SCAN+rVV10", "program": "our DFT code", "energy_above_hull_meV_per_atom": 5, "magnetic_order_without_4f_moments": "none"}, "notes_on_the_results": {"notes": ["The remaining notes are on the crystal's structure and ground state.", "The crystal lies 5 meV per atom above another structure of this formula, one from the Materials Project in space group Cmcm too, with much the same sites.", "The lower structure of this formula is probably the crystal itself, calculated on other k-points, so the energy above the hull may be only their error."]}, "run_times": {"this_property": ["Our DFT code, r²SCAN+rVV10 single point, 7 runs (8 atoms): from 18 s (169 k-points, spin-polarised, cell with vacuum) to 57 s (1,014 k-points) on 16 vCPUs, summing to 3.2 min.", "Our DFT code, r²SCAN+rVV10 single point, 2 runs (8 atoms, 169 k-points, cell with vacuum): 25 to 29 s each on 4 vCPUs (AMD EPYC).", "Our DFT code, r²SCAN+rVV10 relaxation in a fixed cell, 4 runs (8 atoms, 169 k-points, cell with vacuum): from 11 s (3 steps) to 22 s (4 steps) on 16 vCPUs (AMD EPYC), summing to 62 s.", "Our DFT code, r²SCAN+rVV10 single point with band energies (8 atoms, 169 k-points, bands at 129 k-points, cell with vacuum): 23 s on 16 vCPUs (AMD EPYC).", "Together these used 78 vCPU-minutes."]}}